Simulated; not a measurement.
{"property": "core-level binding energies and their shifts (XPS)", "molecule": "CH3Cl", "molecule_name": "chloromethane", "structure_from": "One conformer of a single free molecule, which r²SCAN+rVV10 in our DFT code relaxed from the learned potential OrbMol's. Some such vapours are largely dimers, and some of these compounds may never have been made.", "series": ["Core levels of compounds of C, as free molecules, changing the ligands"], "definition": "A binding energy is the energy that takes one electron out of that atom's core shell, with the other electrons relaxed and the nuclei held, as in the main line of an X-ray photoelectron spectrum (XPS). It counts from the vacuum level. A shift is this line less the other, so that a positive one is a higher binding energy. Its initial-state part is the change in the depth of the shell's Kohn–Sham level without a hole, and its final-state part is the rest, which is negative where the hole is better screened. Satellites, multiplets and vibrations are left out.", "method": "Plane-wave PAW DFT in VASP 6.6.1, in r²SCAN, HSE06, RPBE and PBEsol, all on that one structure, with a cutoff of 450 eV, real-space projectors, Gaussian smearing of 0.05 eV and a cube 13 Å wide, with the Coulomb kernel cut off. The PAW files are C, H and Cl_GW. Each energy is the difference of two self-consistent total energies, with and without the hole (ΔSCF). The hole is spherical and has no spin, and the rest of the core is frozen. The runs have no spin. The electron leaves the molecule. With a hole the bands' fillings are held, with few or no empty bands, so VASP's warnings of too few bands and of their order are expected. The energy is minimised until a step gains under 3 meV, or for at most 40 steps (twice, if those still gain over 30), in PBEsol from the ground state's orbitals, and then in each other functional from the last one's. That aims at the state which grows out of the ground state, though where the hole pulls an empty level down, electrons can drift into it. Charges are Bader's, from critic2, and count the hole's own. They're only a rough guide to a shift, since a hole makes its atom's basin swell, and the border between two atoms of one element moves easily.", "scale": "The calculation gives only differences, so each functional is made to match one measured line of each element, which no shift depends on: C 1s at 290.84 eV in CH4 gas (as given by Wang and Chong, 2025); Cl 2p3/2 at 207.39 eV in HCl gas (as given by Beach, 1985).", "known_errors": "Our lab check was on free molecules. r²SCAN missed 90 measured shifts between two gases or two atoms of one by 0.14 eV on average, or 7% of their mean size (HSE06 by 0.16 eV, RPBE by 0.21 eV and PBEsol by 0.17 eV), and by 0.8 at most, and had the right sign in 86 of the 86 of 0.2 eV or more. That met our own marks. On the molecules by which we chose the PAW files, r²SCAN's shifts differed on average from those of all-electron PySCF, whose whole core relaxes, by 0.05 eV for C (1%; 10 molecules; 0.03 eV in the final-state part alone) and 0.09 eV for Cl (3%; 7 molecules; 0.03 eV in the final-state part alone). A line also depends on its structure: bonds 0.02 Å shorter moved one molecule's Hf 4f by 0.22 eV.", "second_code": "PySCF repeated the shifts on the same structures, also with a spherical hole that has no spin, but always in the line's own shell, and with the whole core relaxed. Its r²SCAN has all electrons, scalar relativity (X2C), and Dyall's triple-zeta basis, with its core functions on the hole's atom. That missed 84 of our check's measured shifts by 0.14 eV on average, or 7%, where VASP's r²SCAN missed them by 0.13. Its CCSD(T) correlates the valence of a Hartree–Fock state, in which our own script holds the hole as a fixed potential. It has no relativity, and def2-TZVP, which is uncontracted on the hole's atom. That missed 59 of our check's measured shifts by 0.07 eV on average, or 3%, where VASP's r²SCAN missed them by 0.10.", "lines": [{"line": "C 1s", "atom": "C1", "which_is": "C bonded to 3 H and Cl", "atoms_like_it_with_itself": 1, "bond_lengths_ang": {"H": [1.09, 1.09, 1.09], "Cl": [1.78]}, "binding_energy_eV": {"r²SCAN": 292.55, "HSE06": 292.55, "RPBE": 292.45, "PBEsol": 292.5}, "shifts": [{"from": "free CH4's C bonded to 4 H", "eV": {"r²SCAN": 1.71, "HSE06": 1.71, "RPBE": 1.61, "PBEsol": 1.66}, "initial-state_part_in_r²SCAN_eV": 2.14, "final-state_part_in_r²SCAN_eV": -0.43}], "that_shift_in_PySCF": {"eV": {"r²SCAN": 1.7, "CCSD(T)": 1.6}}, "in_r²SCAN": {"bader_charge_without_and_with_the_hole_e": [0.15, -0.89]}}, {"line": "Cl 2p3/2", "atom": "Cl2", "which_is": "Cl bonded to C", "atoms_like_it_with_itself": 1, "bond_lengths_ang": {"C": [1.78]}, "binding_energy_eV": {"r²SCAN": 206.25, "HSE06": 206.26, "RPBE": 206.26, "PBEsol": 206.32}, "shifts": [{"from": "free HCl's Cl bonded to H", "eV": {"r²SCAN": -1.14, "HSE06": -1.13, "RPBE": -1.13, "PBEsol": -1.07}, "initial-state_part_in_r²SCAN_eV": -0.55, "final-state_part_in_r²SCAN_eV": -0.59}], "that_shift_in_PySCF": {"eV": {"r²SCAN": -1.14, "CCSD(T)": -1.1}}, "in_r²SCAN": {"bader_charge_without_and_with_the_hole_e": [-0.29, 0.3]}}], "agreement_of_the_functionals": {"shifts_whose_sign_they_agree_on": 2, "shifts_whose_sign_they_disagree_on": 0, "their_mean_span": "0.09 eV, or 6% of the shifts' mean size"}, "structure": {"about": "In Å. The atoms with lines are numbered.", "atoms": ["C1 0.00 0.00 0.00", "Cl2 -0.60 -1.45 -0.85", "H 0.01 0.83 -0.70", "H -0.67 0.21 0.83", "H 1.00 -0.21 0.36"]}, "run_times": ["a molecule's ground state and core hole in PySCF, in r²SCAN, 2 runs (5 atoms): 40 to 42 s each on 16 vCPUs (AMD EPYC, Intel Xeon).", "a molecule's ground state and core hole in PySCF, in CCSD(T), 2 runs (5 atoms): 11 to 20 s each on 16 vCPUs (AMD EPYC, Intel Xeon)."]}